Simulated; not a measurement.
{"formula": "Tm3B5O12", "space_group": "Pmna", "property": "point defect", "of": {"defect": "Mg on Tm's site", "site": ["Tm", "8i", 0.1354, -0.0019, 0.3065]}, "method": {"name": "r²SCAN supercell at one k-point, searched from several starting structures in PBEsol, relaxed in VASP, given its energies by single points in our DFT code, corrected for its size, and set against HSE06's band edges", "program": "VASP 6.6.1 for the supercells' structures, with our DFT code for their energies, our DFT code for the band edges and the permittivity, and pydefect 0.10.1 for the correction", "known_error": "Twenty-four acceptors' levels were 0.26 eV from measured ones on average, and mostly too deep, and localised holes were up to 0.8 eV too deep; formation energies were 0.5 eV off for Schottky and Frenkel pairs, nearly all in halides, and a like calculation of neutral oxygen vacancies was 0.8 eV off. All those tests but the oxygen vacancies' had VASP's energies for the supercells, and not our DFT code's. The cells weren't relaxed again in our DFT code, which would usually change the energies only slightly. A capture's relaxation and emission peak are more sensitive to that."}, "notes": ["Aligned by the mean electrostatic potential, HSE06's valence-band top lies 0.82 eV below r²SCAN's, and its conduction-band bottom 0.38 eV above r²SCAN's, whose gap is 5.97 eV with the supercell's settings. The 4f electrons of Tm are held in the core, so any band edge, level or trapping that they would bring is left out. Unless it is said below, a deep level stays put while those edges move, so its depth changes by that edge's shift.", "The remaining notes are on the crystal's structure and ground state.", "The measured crystal that matches it was made under high pressure, and may be only metastable at normal pressure.", "Tm is calculated as trivalent, with its 4f electrons held in the core, so their moment and levels are left out. Its PAW file is pslibrary's, regenerated with an added f projector that was set by agreement with VASP.", "The gap in r²SCAN is usually too narrow, but the 4f levels that are left out, above all Pr's and Tb's, can really lie inside a wide gap, and make the real one narrower still."], "caution": "Some of these results are doubtful; see the notes after them.", "structure": {"cell": {"a": 12.738, "b": 4.569, "c": 12.42}, "sites": [["Tm", "4e", 0.1323, 0, 0], ["Tm", "8i", 0.1354, -0.0019, 0.3065], ["B", "4f", 0.3384, 0.5, 0], ["B", "4h", 0, 0.4567, 0.6263], ["B", "4h", 0, 0.4626, 0.8506], ["B", "8i", 0.2019, 0.4678, 0.1509], ["O", "4g", 0.25, 0.3402, 0.25], ["O", "4h", 0, 0.2417, 0.9301], ["O", "4h", 0, 0.2399, 0.3602], ["O", "4h", 0, 0.3034, 0.7386], ["O", "8i", 0.095, 0.3392, 0.1452], ["O", "8i", 0.0959, 0.3346, 0.5743], ["O", "8i", 0.2042, 0.2212, 0.8483], ["O", "8i", 0.2332, 0.3085, 0.4356]], "relaxed_in": "r²SCAN", "starting_structure": "a measured one from the Crystallography Open Database"}, "values": {"host_band_gap_eV": 7.17, "stable_charges": [0, -1], "further_charges_may_be_stable": true, "transition_levels": [{"charges": "0/-1", "above_valence_band_eV": 1.44, "below_conduction_band_eV": 5.73, "kind": "hole localised at the defect"}], "formation_energy_with_fermi_level_at_valence_band_top_eV": {"0": 1.27, "-1": 2.71}, "formation_energy_with_fermi_level_in_mid_gap_eV": -0.88, "growth_for_these_energies": {"favours_the_defect": "most", "chemical_potentials_from_elements_at_0_K_eV": {"Mg": -5.28, "Tm": -9.03}, "in_equilibrium_with": ["the phases into which the crystal would decompose, in its place", "O₂ gas at 1000 K and 1 bar", "solid TmBO₃ (structure by analogy)", "solid MgB₄O₇ from the Materials Project"]}, "unpaired_electrons_outside_4f_shells": {"0": 1, "-1": 0}, "capture_of_a_carrier": {"charge_before": 0, "captures": "electron", "zero_phonon_line_eV": 5.73, "relaxation_energy_eV": 1.37, "mean_phonon_energy_meV": 92, "huang_rhys_factor": 14.8, "classical_barrier_to_nonradiative_capture_eV": 3.5, "emission_peak_if_radiative_eV": 4.37, "emission_width_at_300_K_eV": 0.86}}, "ground_state": {"method": "r²SCAN", "program": "our DFT code", "energy_above_hull_meV_per_atom": 5, "magnetic_order_without_4f_moments": "none"}, "notes_on_the_results": {"notes": ["Charges from +1 to −1 were calculated, in a supercell of 160 atoms whose images lie 9.1 Å apart. There, at one mean-value k-point, away from Γ, VASP relaxed eight defect structures with PBEsol, and then, with r²SCAN, the best at each charge that the defect held. A relaxation stops, often at its first step in the second functional, once it is predicted to gain under 4 meV more in the first or 8 meV in the second, and that gain is counted. One that runs out of steps may have up to 50 meV left. The size correction (after Kumagai and Oba) uses a static permittivity of 9.5 to 9.9 by axis. Of two sites it is on the one that is lowest at a charge of −1, by 0.79 eV in PBEsol. Its other charges were started only there, and on another site its levels may differ.", "The formation energies and levels are from single points in our DFT code with r²SCAN, at the same k-point, on the structures that VASP relaxed: the perfect cell's and the defect's at charges of +1, 0 and −1, and also as the trapped hole distorts it. The elements' energies are our DFT code's too, as the chemical potentials are. The structures, the spins, the orbitals that decide which states count and the relaxation that follows a capture are VASP's. So are r²SCAN's own gap and band edges above, and the energy by which the perfect crystal traps a carrier, which therefore compares only roughly with the energies here. Our DFT code holds the 4f electrons of Tm in the core too, with an f projector that was set by agreement with VASP.", "At the level (0/−1) the hole is localised on a single O (one with 1 B, 1 Mg and 1 Tm neighbours). Its energy is taken from the orbital that it empties, in the distorted cell with that orbital filled, since r²SCAN would spread it out, and moves with the valence-band top from r²SCAN to HSE06. It isn't known whether the defect can turn positive, since no starting structure put a second hole into the first one's distortion.", "At a charge of −1, it has 7 O at 2.03 to 2.53 Å, where Tm had 8 O at 2.15 to 2.59 Å. At a charge of 0 the defect has the localised hole. 78% of its orbital is on one O, with 10% on another O nearby. The first O's bond to B, of 1.38 Å, lengthens by 0.08 Å, its bond to Mg, of 2.03 Å, lengthens by 0.18 Å, and its bond to Tm, of 2.14 Å, lengthens by 0.20 Å.", "These energies put the crystal 5 meV per atom above its competing phases of other formulas, which is within the functional's error, so it is taken as level with them, which narrows the chemical potentials' range or fixes them.", "At a charge of 0 the defect can capture an electron from the conduction-band bottom, which frees 5.73 eV. The atoms then move, by 2.4 amu^½ Å in mass-weighted distance, and give 1.37 eV to phonons, so the emission peaks at 4.37 eV. Of that relaxation, 0.32 eV is the correction for the cell's size, mostly for the ions' polarisation beyond it. The motion and its forces are only those within the cell. By the forces that set off that motion, the phonons' mean energy is 92 meV, and so the Huang–Rhys factor is 15. That makes the band 0.83 eV wide at half its height in the cold, and 0.86 eV at 300 K. The two states' parabolas cross 3.5 eV up, which is the classical barrier to capture without light. Any error in HSE06's gap passes into these energies. Stiff modes rule the phonons' mean energy, so the Huang–Rhys factor is a lower bound. The electron is taken from its band's edge, though by this method it first traps itself in this crystal, by 0.36 eV, which would lower the zero-phonon line by as much. In our tests in GaN, this method's emission peaks were 0.15 to 0.9 eV too low.", "By this method a hole also traps itself in the perfect crystal, by 1.05 eV, so no more than the rest of its depth binds it to the defect.", "With the Fermi level at the valence-band top, the formation energy is 2.99 eV at a charge of +1. By these runs that charge is never stable, and in a larger cell the defect may not keep it.", "O₂ is taken as no richer than at 1000 K and 1 bar, and all else is at 0 K. With the Fermi level less than 4.46 eV below the conduction-band bottom its energy is below zero, so it would form until it had pushed the Fermi level back.", "Only the nearest neighbours are listed, so longer bonds may be left out. HSE06 often makes so wide a gap too narrow, by a few tenths of an eV or, in the widest, by over 2 eV, so levels may lie further from one edge or both than is given, and one just inside the true gap may be missed. The edges' error also passes into the formation energies of charged states, and of those with a shallow or localised carrier."]}, "run_times": {"this_property": ["Our DFT code, r²SCAN single point, 6 runs: from 28 s (160 atoms, 1 k-point, charged cell) to 3.0 min (160 atoms, 1 k-point, spin-polarised) on 16 vCPUs (Intel Xeon), summing to 7.3 min.", "Our DFT code, HSE06 single point with band energies (80 atoms, 8 k-points, bands at 2 k-points): 10 min on 32 vCPUs (Intel Xeon).", "Our DFT code, r²SCAN single point with band energies, 2 runs (80 atoms, 32 k-points): 40 s (bands at 4 k-points) and 59 s (bands at 12 k-points) on 16 vCPUs (Intel Xeon).", "Our DFT code, r²SCAN DFPT Γ-point phonons, permittivity and Born charges with their ground state (80 atoms, 12 k-points): 76 min on 16 vCPUs (Intel Xeon).", "pydefect, finite-size charge corrections, 19 runs: 2 to 12 s each on 4 vCPUs, summing to 78 s.", "Its runs, timed or not, include those on the perfect crystal, and any on an element, but not those behind its hull of competing phases."]}}